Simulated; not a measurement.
{"formula": "SrZrO3", "space_group": "I4/mcm", "property": "Seebeck coefficient against doping and temperature", "of": {"carriers": "electrons"}, "method": {"name": "Boltzmann equation at a constant relaxation time, on HSE06's bands with spin–orbit coupling, as our own script fitted them to its levels and r²SCAN's", "program": "The DFT code and BoltzTraP2 26.3.1"}, "notes": ["BoltzTraP2 interpolated the bands from 174 k-points that symmetry leaves distinct, and misses further points near the edges by about 1 meV.", "Each mass is that of one parabolic band with as many electrons and the same conductivity or Seebeck coefficient.", "The values without an axis are for grains of all orientations side by side.", "While one sign of carrier conducts, the coefficient depends on how the relaxation time changes with energy, and not on its length. The second set of values has scattering in proportion to the density of states, which in doped crystals missed measurements by more, nearly always falling short, and sometimes had the wrong sign.", "Doping only moves the Fermi level in the static crystal's bands, which is crude at 10²¹ per cm³. Phonon drag and polarons are left out, and whether the crystal can be so doped or so heated isn't calculated.", "The remaining notes are on the crystal's structure and ground state.", "A real form can lie above another if it is made at high pressure or temperature. DFT can also misrank two forms, as r²SCAN puts rutile above anatase, and hcp Co above bcc.", "The gap in r²SCAN is typically 20 to 30% too narrow, by our tests."], "caution": "Some of these results are doubtful; see the notes after them.", "structure": {"cell": {"a": 5.771, "c": 8.358}, "sites": [["Sr", "4b", 0, 0.5, 0.25], ["Zr", "4c", 0, 0, 0], ["O", "4a", 0, 0, 0.25], ["O", "8h", 0.192, 0.692, 0]], "relaxed_in": "r²SCAN", "starting_structure": "a calculated one from the Materials Project"}, "values": {"net_doping_per_cm3": [1e+18, 1e+19, 1e+20, 1e+21], "seebeck_coefficient_microvolt_per_K": {"300 K": [-537, -342, -165, -52], "600 K": [-641, -443, -252, -97], "900 K": [-700, -502, -307, -134]}, "seebeck_coefficient_with_scattering_by_density_of_states_microvolt_per_K": {"300 K": [-450, -260, -113, -24], "600 K": [-569, -372, -190, -57], "900 K": [-631, -433, -242, -87]}, "seebeck_coefficient_by_axis_microvolt_per_K": {"a": {"300 K": [-540, -346, -169, -51], "600 K": [-644, -447, -255, -98], "900 K": [-703, -505, -310, -138]}, "c": {"300 K": [-534, -339, -162, -52], "600 K": [-638, -440, -249, -96], "900 K": [-696, -498, -303, -131]}}, "conductivity_over_relaxation_time_1e18_per_ohm_m_s": {"300 K": [0.037, 0.37, 3.8, 39], "600 K": [0.038, 0.38, 3.8, 38], "900 K": [0.038, 0.38, 3.8, 37]}, "conductivity_over_relaxation_time_by_axis_1e18_per_ohm_m_s": {"a": {"300 K": [0.026, 0.26, 2.7, 29], "600 K": [0.028, 0.28, 2.8, 29], "900 K": [0.028, 0.28, 2.8, 28]}, "c": {"300 K": [0.058, 0.58, 5.9, 58], "600 K": [0.059, 0.59, 5.9, 57], "900 K": [0.058, 0.58, 5.8, 56]}}, "fermi_level_above_the_conduction_band_bottom_eV": {"300 K": [-0.08, -0.02, 0.06, 0.25], "600 K": [-0.24, -0.12, 0.02, 0.23], "900 K": [-0.41, -0.23, -0.04, 0.21]}, "conductivity_mass_in_electron_masses": {"300 K": [0.77, 0.77, 0.74, 0.73], "600 K": [0.74, 0.74, 0.73, 0.74], "900 K": [0.74, 0.74, 0.74, 0.75]}, "seebeck_mass_in_electron_masses": {"300 K": [1.4, 1.4, 1.5, 1.7], "600 K": [1.6, 1.6, 1.6, 1.7], "900 K": [1.6, 1.6, 1.7, 1.7]}, "highest_power_factor_over_relaxation_time_1e10_W_per_m_K2_s": {"300 K": 11, "600 K": 36, "900 K": 68}, "doping_at_that_power_factor_per_cm3": {"300 K": 2e+20, "600 K": 8e+20, "900 K": 1e+21}, "seebeck_coefficient_at_that_power_factor_microvolt_per_K": {"300 K": -110, "600 K": -111, "900 K": -134}, "gap_of_these_bands_eV": 5.2}, "ground_state": {"method": "r²SCAN", "program": "dft", "energy_above_hull_meV_per_atom": 10, "magnetic_order": "none"}, "notes_on_the_results": {"notes": ["The bands are r²SCAN's, corrected by a fit to HSE06's own levels at 54 k-points. Near the edges the fit misses a point that is left out of it by about 6 meV, on average.", "The bands have a gap of 5.20 eV, against a gap of 4.21 eV in r²SCAN with spin–orbit coupling.", "Within 0.3 eV of their bottom, the conduction bands have minima at Γ (one valley) and at Γ (one valley, 0.04 eV higher).", "The highest power factor is sought among the dopings of 10¹⁷ to 10²¹ per cm³ that give the coefficient the carriers' own sign, and leave the Fermi level within 0.5 eV of the gap. At 900 K it is still rising at one of those limits.", "The remaining notes are on the crystal's structure and ground state.", "The crystal lies 10 meV per atom above another structure of this formula, a measured one (COD 1528398) in space group Pnma."], "on_the_method": {"known_error": "In our only tests with gaps over 1 eV in r²SCAN, on three oxides and TiCoSb, whose gaps reach 2.2 eV, it fell short of all 14 measured coefficients, typically by a third."}}, "run_times": {"this_property": ["r²SCAN+SOC single point with band energies, 4 runs (10 atoms, 75 k-points): from 6 s (bands at 18 k-points) to 23 s (bands at 135 k-points) on 16 vCPUs (AMD EPYC), summing to 47 s.", "r²SCAN+SOC single point with band energies (10 atoms, 75 k-points, bands at 6 k-points): 16 s on 4 vCPUs (AMD EPYC).", "Gaussian-process model of a hybrid's correction to the bands, 3 runs: 1 to 2 s each on 4 vCPUs (AMD EPYC), summing to 5 s.", "HSE06+SOC single point with band energies, 2 runs (10 atoms, 3×3×3 k-mesh, light settings): 67 s (bands at 20 k-points) and 72 s (bands at 28 k-points) on 16 vCPUs (AMD EPYC).", "BoltzTraP2, band interpolation and Boltzmann transport (10 atoms, 12 bands, 174 irreducible k-points): 8 s on 4 vCPUs (AMD EPYC).", "BoltzTraP2, band interpolation and search for valleys (10 atoms, 12 bands, 174 irreducible k-points): 4 s on 4 vCPUs (AMD EPYC).", "Together these used 52 vCPU-minutes."]}}